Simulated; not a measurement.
{"formula": "Li4PdIrO6", "space_group": "C2", "property": "magnetic ground state among collinear orders", "method": {"name": "r²SCAN", "program": "The DFT code, and the DFT code for spin–orbit coupling, in r²SCAN's locally collinear form", "known_error": "On insulators without a U in our tests, it told rightly whether a magnet has a net moment or is an antiferromagnet in 124 of 135, missed measured ordered moments by 0.4 μB on average, and gave an order to 9 of 22 that really have none. Its competing phases and elements may have used any of our builds. Put on one zero, their energies agreed within 0.13 meV per atom in nine of ten, but about one magnetic run in fifty ended in another state."}, "notes": ["The moments are spins alone, and a site's is that within a sphere whose radius is about 0.4 of its atom's shortest bond. That holds only a third to three quarters of a 4d or 5d ion's spin.", "A label such as O1 counts that element's sites, in the structure's order.", "The values with spin–orbit coupling rest on a further run, with no atom moved and the spins started along c. All the others leave it out.", "The magnetic orders were compared without spin–orbit coupling, which is strong on Ir, and can change which is lowest."], "caution": "Some of these results are doubtful; see the notes after them.", "values": {"magnetic_order": "ferromagnetic", "kind_of_order_is_decided_in_this_method": false, "net_moment_μB_per_formula_unit": 1.0, "magnetisation_T": 0.11, "site_moments_μB": {"Ir": 0.47, "O1": [0.11, 0.0], "O2": [0.12, 0.03], "O3": [0.03, 0.0]}, "with_spin_orbit": {"sizes_of_spin_moments_μB": {"Ir": 0.19}, "net_spin_moment_μB_per_formula_unit": 0.42}, "without_it_on_the_same_k_points": {"sizes_of_spin_moments_μB": {"Ir": 0.47}, "net_spin_moment_μB_per_formula_unit": 1.0}, "list_of_orders_from_another_structure_or_filling": [{"order": "parallel spins", "energy_meV_per_magnetic_atom": 0}, {"order": "spins opposed in all of the Ir–Ir pairs at 5.04 Å, none at 5.12 Å and none at 5.18 Å", "energy_meV_per_magnetic_atom": 1.2}, {"order": "spins opposed in none of the Ir–Ir pairs at 5.04 Å, none at 5.12 Å and all at 5.18 Å", "energy_meV_per_magnetic_atom": 2.3}, {"order": "spins opposed in all of the Ir–Ir pairs at 5.04 Å, none at 5.12 Å and all at 5.18 Å", "energy_meV_per_magnetic_atom": 2.5}]}, "structure": {"cell": {"a": 5.136, "b": 8.979, "c": 5.055, "beta": 109.64}, "sites": [["Li", "2a", 0, 0, 0], ["Li", "2a", 0, 0.3268, 0], ["Li", "2a", 0, 0.6493, 0], ["Li", "2b", 0, 0.156, 0.5], ["Pd", "2b", 0, 0.4915, 0.5], ["Ir", "2b", 0, 0.8239, 0.5], ["O", "4c", 0.2293, 0.6587, 0.7347], ["O", "4c", 0.2456, 0.8318, 0.269], ["O", "4c", 0.2492, 0.9856, 0.7352]], "relaxed_in": "r²SCAN", "starting_structure": "a calculated one from the Open Quantum Materials Database"}, "ground_state": {"method": "r²SCAN", "program": "The DFT code, and the DFT code for spin–orbit coupling, in r²SCAN's locally collinear form", "energy_above_hull_meV_per_atom": 34}, "notes_on_the_results": {"notes": ["By their coarse meshes of k-points, the list's energies can be several meV off.", "The runs in the list of orders had another structure, spin state or filling of the orbitals than the ground state, so their energies don't measure the coupling of its spins.", "The magnetic order is undecided, since the lowest states are too close to rank with confidence. One of them has opposed spins and no net moment, and the values are for another.", "This is the lowest state found from eight collinear starts. The list's distances and energies, per Ir, are from rougher runs with fewer k-points, on the structure to which parallel spins first relaxed. With the two compared states relaxed and with the full k-points, the best other state (spins opposed in none of the pairs at 5.04 Å, half at 5.12 Å and 1/4 at 5.18 Å) lies 0.5 meV per Ir higher. The gap depends on the order: in r²SCAN and on the same k-points, another state, with opposed spins and no net moment, has a gap that is 0.09 eV wider. The list leaves out further states, from +3.8 up.", "Parallel spins gain 47 meV per Ir by a distortion that changes the crystal's symmetry, to which an opposed order led, and the comparison allows for that.", "A distortion to a lower symmetry strains the crystal by up to 1.0% and shifts atoms by up to 0.07 Å, which is averaged out in the structure that is given. Before that averaging, Ir has 6 O at 1.96 to 2.06 Å.", "Without a U, the gap in r²SCAN of a compound with moments on an open d shell can be several times too narrow.", "The two runs' gaps are 0.36 eV with the coupling and 0.31 eV without it. The gap with the coupling is given as it stands, so its difference from the ground state's own gap includes the change of PAW data. The spins' common axis was held where it started, and another may be lower in energy.", "With spin–orbit coupling, Ir's spin density can point many ways within each atom, and r²SCAN has no unique form for that. The run with it takes the locally collinear form, which follows the spin's direction at each point. The gap and Ir's spin can depend strongly on that choice, and on the code. The projected form, which is the DFT code's default and takes only the spin along one axis, tends to give narrower gaps, and the multicollinear form wider ones. None is known to be the most accurate.", "The integral of the spin density's size, whatever its direction, is 1.02 μB per formula unit with the coupling and 1.11 without it."]}}